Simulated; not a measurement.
{"material": "amorphous SiO₂/largely crystalline HfO₂ with an oxide layer of 75% Tc and 25% Ge", "family": "dipole layers between amorphous silica and largely crystalline hafnia", "design": {"dopant": "Ge", "codopant": "Tc", "share": 75}, "added_cations_1e14_per_cm2": {"Ge": 1.81, "Tc": 5.44}, "method": "Learned potentials made this structure. NEP89 quenched the two films, and PET-MAD relaxed them, and then, with every mass set to 25 u, melted the middle of the stack at 5000 K, held it at 3200 K for 4.5 ps, cooled it to 1400 K in 9 ps and then to 100 K, and relaxed it. r²SCAN at 500 eV (PAW, Γ point, dipole correction) then relaxed it for up to 12 steps, towards 0.12 eV/Å. Atoms tagged 0 stayed where the potentials put them, and those tagged 2 moved as one body. The undoped stacks' and crystalline oxides' values were calculated beforehand in the DFT code, with the same PAW files. A threshold shift is the vacuum step of a blank, which is the same stack with a layer of HfO₂, less this stack's. In trials with Tc alone, no chain of bonds joined the silica to the hafnia in 8 of 11 cells. The shift of such a cell is that of two separate faces with the oxide between them, and not of a bonded gate stack.", "check_against_measurements": "This method missed its check: for six elements, differences between mean shifts were 0.32 V off, where 0.25 was allowed and predicting no change gives 0.44. That supports a large change's direction, and not its size. The other quantities are unchecked. No measured shift was compared for Ge. No measured shift was compared for Tc.", "limits": "There is no silicon channel, gate metal or fixed charge, and the layer was put at the interface by hand. The potentials have no explicit long-range electrostatics. PET-MAD's energies favour large dipoles more than r²SCAN's do, so it probably exaggerates differences between layers. The slab's free faces can set its gap. The melt's height is fixed by an assumed volume for each oxide, which the added thickness mostly repeats.", "note": "This is one small glass. Its step scatters from glass to glass by 0.6 to 1.2 V, depending on the layer, so only the mean of many is a prediction. A state's shares are as the DFT code divides it among the atoms, and another division would give other shares.", "zero_of_the_shifts": "The blank only adds HfO₂ to HfO₂, which should shift nothing, yet its vacuum step lies 0.26 ± 0.05 V from that of the stack with no layer, for an unknown cause. So the zero of these shifts is unsure by about that much, and those from the blank were mostly more negative than the measured ones.", "left_out_of_the_mean_because": "the gap was under 0.2 eV", "r2SCAN": {"vacuum_step_hafnia_less_silica_eV": -1.82, "slab_gap_eV": 0.014, "highest_filled_state_shares": {"O": 0.96, "Si": 0.04, "Hf": 0.0, "Tc": 0.0, "Ge": 0.0}, "lowest_empty_state_shares": {"O": 0.44, "Si": 0.0, "Hf": 0.02, "Tc": 0.54, "Ge": 0.0}, "threshold_shift_V": 0.554, "largest_force_left_eV_per_angstrom": 0.095, "dopants": {"Ge": {"effective_coordination_number": 3.97, "oxygen_bond_angstrom": 1.75, "share_of_its_oxygens_on_Si": 0.71, "share_of_its_oxygens_on_Hf": 0.0}, "Tc": {"effective_coordination_number": 4.13, "oxygen_bond_angstrom": 1.744, "share_of_its_oxygens_on_Si": 0.0, "share_of_its_oxygens_on_Hf": 0.35}}, "Si_O_Si_bridges": 46, "oxygens_on_one_Si": 5, "O_O_bonds": 0}, "structure_from_the_learned_potentials": {"cell_angstrom": [10.5, 10.5, 32.0], "elements": "O O Si O O O O O O Si Si O Si Si Si O O O Si O O O Si O O O Si Si O O Si O O O Si O Si O O Si O O O O O Si O Si O Si Si O O Si Si Si O O O O O Si O O O O Si Si O O O O Hf O O Hf Hf O O Hf O O O Hf O O O O O O O O O Hf O O O Hf Hf O O Hf O Hf O O Hf O Hf O Hf O O O Hf O Hf Hf O O O O O Hf Hf O Hf Hf Hf Hf O O O O O O Hf O O O O Hf O O O O O O O O O O Tc Tc O O Ge O O O O O O O Tc O O O Tc Ge O O Tc Tc O O O", "tags": "011110111000001011111011111000010110111000100010011000110110111011010101211221211111222112112222112221111222212121111222221121121111112211222222111111111111111111111111111111111", "positions_angstrom": [[4.499, 5.243, 8.286], [3.34, 9.623, 9.821], [5.517, 4.872, 12.669], [9.353, 9.247, 12.135], [4.11, 1.849, 10.972], [5.368, 9.921, 8.115], [6.886, 4.903, 13.549], [9.183, 0.453, 10.198], [8.947, 8.231, 9.805], [0.792, 3.009, 8.936], [7.914, 2.068, 6.662], [8.447, 5.785, 8.795], [2.76, 0.124, 5.921], [0.438, 2.083, 6.151], [8.961, 6.615, 10.082], [2.792, 8.955, 5.508], [1.77, 5.513, 12.24], [6.526, 8.642, 11.754], [1.432, 6.603, 11.078], [8.055, 6.11, 11.354], [10.468, 6.245, 10.505], [0.823, 3.657, 5.767], [5.112, 7.818, 11.56], [6.31, 1.313, 10.056], [8.406, 2.188, 14.139], [10.277, 2.128, 12.15], [2.547, 1.794, 11.323], [3.788, 9.513, 8.309], [1.086, 4.467, 8.217], [6.609, 2.054, 5.657], [2.963, 7.455, 6.339], [5.304, 6.458, 12.428], [4.731, 3.863, 6.031], [5.955, 1.304, 12.71], [3.917, 5.912, 9.67], [4.02, 1.155, 5.503], [2.938, 4.416, 12.226], [2.41, 6.531, 9.768], [4.957, 7.115, 10.066], [8.201, 5.135, 7.338], [9.337, 1.757, 5.908], [6.716, 5.608, 6.769], [1.831, 2.376, 9.97], [8.079, 3.522, 7.366], [2.84, 0.066, 7.541], [6.01, 0.874, 8.531], [5.859, 3.713, 11.557], [5.057, 2.26, 6.189], [9.622, 5.495, 6.568], [9.363, 1.94, 10.757], [5.649, 2.111, 11.32], [3.342, 8.028, 7.816], [1.396, 0.926, 5.461], [5.08, 5.308, 6.756], [2.388, 9.342, 11.14], [8.167, 5.716, 12.938], [7.493, 1.018, 7.852], [2.185, 0.326, 11.858], [4.113, 4.457, 13.372], [1.676, 6.366, 6.356], [3.725, 4.724, 10.793], [9.062, 2.974, 12.873], [9.842, 3.02, 9.658], [4.261, 6.503, 5.958], [0.832, 9.513, 10.19], [1.605, 8.017, 11.81], [0.707, 5.04, 6.705], [9.781, 9.458, 10.556], [0.707, 1.94, 7.733], [2.3, 2.957, 12.419], [5.08, 1.998, 7.802], [8.092, 2.629, 11.549], [9.097, 4.724, 25.0], [7.334, 7.865, 20.898], [7.51, 9.2, 16.906], [3.846, 2.137, 26.105], [7.346, 2.138, 26.107], [5.603, 7.544, 22.687], [5.595, 6.086, 26.48], [2.264, 9.086, 21.082], [0.358, 10.109, 21.045], [7.344, 10.378, 20.953], [6.806, 5.36, 20.602], [5.618, 9.017, 21.19], [0.342, 8.86, 24.724], [9.098, 3.282, 26.529], [3.845, 8.859, 24.721], [0.389, 4.979, 20.895], [4.896, 5.658, 18.332], [3.85, 6.138, 24.522], [8.993, 4.969, 22.709], [3.926, 7.836, 20.891], [7.34, 8.858, 24.722], [9.09, 9.972, 25.007], [7.344, 6.14, 24.522], [9.091, 0.838, 26.48], [2.074, 5.004, 22.858], [0.327, 6.347, 22.344], [5.593, 9.976, 25.01], [7.35, 3.609, 24.714], [2.095, 3.279, 26.523], [0.408, 1.09, 22.407], [9.456, 1.621, 17.931], [5.501, 3.692, 21.261], [3.882, 10.314, 20.888], [0.346, 6.14, 24.52], [5.598, 4.726, 24.998], [5.594, 0.841, 26.486], [0.342, 7.383, 26.11], [9.056, 10.255, 22.9], [3.844, 7.384, 26.11], [10.494, 7.02, 17.678], [9.09, 8.528, 26.534], [5.641, 5.008, 22.87], [8.986, 9.073, 21.219], [5.586, 10.238, 22.867], [7.295, 6.431, 22.359], [0.344, 2.136, 26.104], [2.094, 6.084, 26.476], [3.848, 3.608, 24.712], [2.094, 0.837, 26.477], [0.342, 0.889, 24.52], [9.147, 7.513, 22.581], [7.372, 1.222, 22.44], [7.34, 7.383, 26.111], [1.646, 1.231, 18.393], [9.283, 3.611, 21.157], [2.094, 9.971, 25.005], [2.133, 3.703, 21.167], [3.83, 6.434, 22.384], [0.099, 7.641, 20.424], [0.221, 9.634, 17.175], [9.211, 2.238, 22.671], [5.586, 2.257, 22.728], [3.852, 0.889, 24.523], [2.094, 8.527, 26.533], [3.859, 1.141, 22.42], [7.403, 2.794, 21.08], [7.341, 0.889, 24.523], [0.346, 3.609, 24.71], [5.591, 8.53, 26.539], [2.098, 4.723, 24.998], [9.094, 6.086, 26.478], [5.596, 3.284, 26.525], [4.235, 2.609, 17.087], [1.789, 9.01, 19.027], [3.878, 8.748, 11.97], [8.268, 7.164, 13.69], [2.333, 6.592, 19.014], [2.169, 10.233, 22.855], [0.748, 1.615, 15.817], [1.978, 7.531, 22.412], [6.425, 8.118, 17.575], [3.158, 5.324, 18.274], [5.26, 7.816, 16.411], [6.341, 1.19, 18.146], [7.079, 1.054, 13.974], [5.674, 8.856, 18.953], [3.836, 5.035, 20.976], [8.557, 4.251, 19.085], [2.714, 5.333, 16.664], [7.511, 9.885, 14.13], [0.406, 2.464, 20.806], [2.096, 2.266, 22.665], [6.967, 4.831, 18.741], [9.325, 4.558, 13.141], [5.82, 3.509, 19.139], [9.137, 9.126, 19.066], [5.88, 2.321, 17.008], [7.874, 8.694, 12.871], [6.812, 3.848, 16.981], [3.851, 2.534, 20.914], [0.173, 8.333, 18.681], [0.384, 0.942, 17.313], [7.294, 6.586, 18.03], [2.482, 3.878, 18.998], [6.146, 1.502, 15.436]]}, "structure_after_r2SCAN": {"cell_angstrom": [10.5, 10.5, 32.0], "elements": "O O Si O O O O O O Si Si O Si Si Si O O O Si O O O Si O O O Si Si O O Si O O O Si O Si O O Si O O O O O Si O Si O Si Si O O Si Si Si O O O O O Si O O O O Si Si O O O O Hf O O Hf Hf O O Hf O O O Hf O O O O O O O O O Hf O O O Hf Hf O O Hf O Hf O O Hf O Hf O Hf O O O Hf O Hf Hf O O O O O Hf Hf O Hf Hf Hf Hf O O O O O O Hf O O O O Hf O O O O O O O O O O Tc Tc O O Ge O O O O O O O Tc O O O Tc Ge O O Tc Tc O O O", "tags": "011110111000001011111011111000010110111000100010011000110110111011010101211221211111222112112222112221111222212121111222221121121111112211222222111111111111111111111111111111111", "positions_angstrom": [[4.499, 5.243, 8.286], [3.362, 9.616, 9.835], [5.55, 4.817, 12.714], [9.374, 9.226, 12.165], [4.127, 1.814, 11.027], [5.368, 9.921, 8.115], [6.912, 4.868, 13.597], [9.273, 0.399, 10.174], [8.953, 8.171, 9.855], [0.792, 3.009, 8.936], [7.914, 2.068, 6.662], [8.447, 5.785, 8.795], [2.76, 0.124, 5.921], [0.438, 2.083, 6.151], [8.972, 6.552, 10.104], [2.792, 8.955, 5.508], [1.827, 5.509, 12.265], [6.577, 8.561, 11.805], [1.464, 6.556, 11.078], [8.084, 6.003, 11.37], [10.493, 6.216, 10.538], [0.823, 3.657, 5.767], [5.166, 7.751, 11.588], [6.308, 1.266, 10.07], [8.383, 2.077, 14.169], [10.298, 2.029, 12.174], [2.558, 1.784, 11.318], [3.788, 9.513, 8.309], [1.086, 4.467, 8.217], [6.609, 2.054, 5.657], [2.963, 7.455, 6.339], [5.316, 6.406, 12.474], [4.731, 3.863, 6.031], [5.975, 1.19, 12.727], [3.955, 5.874, 9.684], [4.02, 1.155, 5.503], [2.978, 4.383, 12.24], [2.449, 6.501, 9.789], [4.994, 7.072, 10.098], [8.201, 5.135, 7.338], [9.337, 1.757, 5.908], [6.716, 5.608, 6.769], [1.851, 2.373, 9.965], [8.079, 3.522, 7.366], [2.84, 0.066, 7.541], [6.01, 0.874, 8.531], [5.897, 3.644, 11.624], [5.057, 2.26, 6.189], [9.622, 5.495, 6.568], [9.401, 1.883, 10.767], [5.677, 2.046, 11.355], [3.342, 8.028, 7.816], [1.396, 0.926, 5.461], [5.08, 5.308, 6.756], [2.457, 9.324, 11.165], [8.219, 5.611, 12.957], [7.493, 1.018, 7.852], [2.191, 0.302, 11.846], [4.133, 4.412, 13.398], [1.676, 6.366, 6.356], [3.774, 4.686, 10.812], [9.067, 2.842, 12.904], [9.859, 2.997, 9.694], [4.261, 6.503, 5.958], [0.856, 9.364, 10.24], [1.654, 7.99, 11.827], [0.707, 5.04, 6.705], [9.78, 9.395, 10.585], [0.707, 1.94, 7.733], [2.298, 2.943, 12.418], [5.08, 1.998, 7.802], [8.104, 2.507, 11.572], [8.785, 3.918, 25.234], [7.012, 7.052, 21.148], [7.044, 8.375, 16.974], [3.533, 1.332, 26.339], [7.033, 1.332, 26.341], [5.28, 6.745, 22.936], [5.282, 5.281, 26.714], [1.947, 8.28, 21.296], [0.033, 9.306, 21.261], [7.024, 9.584, 21.201], [6.411, 4.625, 20.773], [5.292, 8.217, 21.443], [0.029, 8.055, 24.958], [8.786, 2.476, 26.763], [3.533, 8.054, 24.955], [0.093, 4.17, 21.138], [4.665, 4.836, 18.589], [3.537, 5.332, 24.756], [8.659, 4.177, 22.908], [3.609, 7.027, 21.124], [7.028, 8.053, 24.956], [8.778, 9.167, 25.241], [7.031, 5.334, 24.756], [8.779, 0.032, 26.713], [1.772, 4.203, 23.086], [0.009, 5.54, 22.592], [5.281, 9.171, 25.244], [7.038, 2.804, 24.947], [1.782, 2.474, 26.757], [0.104, 0.278, 22.639], [9.246, 1.016, 18.116], [5.173, 2.865, 21.487], [3.565, 9.506, 21.116], [0.034, 5.335, 24.754], [5.286, 3.92, 25.232], [5.282, 0.036, 26.72], [0.03, 6.578, 26.344], [8.745, 9.461, 23.125], [3.532, 6.578, 26.344], [10.175, 6.335, 17.863], [8.777, 7.722, 26.768], [5.353, 4.198, 23.078], [8.67, 8.276, 21.459], [5.268, 9.441, 23.101], [6.979, 5.654, 22.643], [0.032, 1.331, 26.338], [1.781, 5.279, 26.71], [3.536, 2.803, 24.946], [1.782, 0.032, 26.711], [0.029, 0.084, 24.754], [8.838, 6.724, 22.83], [7.066, 0.433, 22.681], [7.028, 6.578, 26.345], [1.457, 0.526, 18.354], [9.001, 2.794, 21.392], [1.781, 9.166, 25.239], [1.823, 2.891, 21.409], [3.505, 5.628, 22.615], [-0.244, 6.839, 20.615], [-0.17, 8.939, 17.413], [8.913, 1.444, 22.902], [5.27, 1.46, 22.951], [3.539, 0.084, 24.756], [1.781, 7.721, 26.766], [3.543, 0.328, 22.656], [7.099, 2.035, 21.318], [7.029, 0.084, 24.757], [0.034, 2.804, 24.944], [5.278, 7.725, 26.773], [1.785, 3.918, 25.232], [8.782, 5.281, 26.712], [5.284, 2.478, 26.759], [4.102, 1.858, 17.223], [1.445, 8.242, 19.237], [3.913, 8.696, 11.98], [8.391, 7.064, 13.686], [2.086, 5.805, 19.107], [1.852, 9.423, 23.07], [0.322, 0.774, 15.845], [1.644, 6.724, 22.618], [6.019, 7.336, 17.778], [2.907, 4.498, 18.463], [4.774, 6.972, 16.726], [6.273, 0.435, 18.1], [7.095, 0.907, 13.988], [5.369, 8.115, 19.175], [3.531, 4.231, 21.199], [8.271, 3.614, 19.359], [2.549, 4.422, 16.834], [7.557, 9.751, 14.183], [0.116, 1.643, 21.033], [1.791, 1.467, 22.906], [6.663, 4.117, 19.014], [9.341, 4.426, 13.159], [5.628, 2.668, 19.317], [8.732, 8.332, 19.287], [5.76, 1.702, 17.147], [7.939, 8.587, 12.912], [6.643, 3.293, 17.212], [3.544, 1.72, 21.135], [-0.194, 7.625, 18.907], [0.086, 0.236, 17.42], [6.992, 5.85, 18.25], [2.204, 3.09, 19.222], [6.118, 1.214, 15.472]]}, "run_times": ["melt and quench of 2 cells with the learned potential PET-MAD, 64 runs (177 atoms): 2,318 to 9,558 s each on 4 vCPUs (AMD EPYC, Intel Xeon).", "r²SCAN relaxation, 124 runs (177 atoms): 171 to 2,116 s each on 16 vCPUs (AMD EPYC, Intel Xeon).", "HSE06 single point, 3 runs (177 atoms): 938 to 993 s each on 16 vCPUs (AMD EPYC)."]}